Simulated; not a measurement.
{"formula": "CsKNi2Cl8", "space_group": "R-3", "property": "magnetic ground state among collinear orders", "method": {"name": "r²SCAN+U+rVV10 (U = 2.4 eV on Ni)", "program": "dft", "known_error": "On oxides and halides with a U in our tests, it told rightly whether a magnet has a net moment or is an antiferromagnet in 158 of 184, missed measured ordered moments by 0.3 μB on average, and gave an order to 10 of 11 that really have none. Its competing phases and elements may have used any of our builds. Put on one zero, their energies agreed within 0.13 meV per atom in nine of ten, but about one magnetic run in fifty ended in another state."}, "notes": ["The moments are spins alone, and a site's is that within a sphere whose radius is about 0.4 of its atom's shortest bond.", "A label such as Cl1 counts that element's sites, in the structure's order.", "In our tests on five chlorides and bromides, the gap in r²SCAN with a U was up to 1.5 eV too narrow."], "caution": "Some of these results are doubtful; see the notes after them.", "structure": {"cell": {"a": 6.591, "c": 27.989}, "sites": [["Cs", "3a", 0, 0, 0], ["K", "3b", 0, 0, 0.5], ["Ni", "6c", 0, 0, 0.2557], ["Cl", "6c", 0, 0, 0.3326], ["Cl", "18f", 0.0009, 0.3906, 0.4369]], "relaxed_in": "r²SCAN+U+rVV10 (U = 2.4 eV on Ni)", "starting_structure": "a calculated one from the Alexandria database"}, "values": {"magnetic_order": "antiferromagnetic", "kind_of_order_is_decided_in_this_method": true, "net_moment_μB_per_formula_unit": 0.0, "site_moments_μB": {"Ni": [1.83, -1.83], "Cl1": [0.2, -0.2], "Cl2": [0.18, -0.18]}, "list_of_orders": [{"order": "the ground state's order (spins opposed in 1/3 of the Ni–Ni pairs at 5.78 Å and 1/3 at 6.27 Å)", "energy_meV_per_magnetic_atom": -3.0}, {"order": "spins opposed in 2/3 of the Ni–Ni pairs at 5.78 Å and 1/3 at 6.27 Å", "energy_meV_per_magnetic_atom": -3.0}, {"order": "spins opposed in 1/3 of the Ni–Ni pairs at 5.78 Å and 2/3 at 6.27 Å", "energy_meV_per_magnetic_atom": -2.9}, {"order": "spins opposed in 2/3 of the Ni–Ni pairs at 5.78 Å and 2/3 at 6.27 Å", "energy_meV_per_magnetic_atom": -2.9}, {"order": "spins opposed in all of the Ni–Ni pairs at 5.78 Å and none at 6.27 Å", "energy_meV_per_magnetic_atom": -0.7}, {"order": "parallel spins", "energy_meV_per_magnetic_atom": 0}]}, "ground_state": {"method": "r²SCAN+U+rVV10", "program": "dft", "energy_above_hull_meV_per_atom": 178}, "notes_on_the_results": {"notes": ["By their coarse meshes of k-points, the list's energies can be several meV off.", "Spins are opposed in 1/3 of the Ni–Ni pairs at 5.78 Å and in 1/3 at 6.27 Å. The spins form alternating (012) layers, 5.3 Å apart.", "This is the lowest state found from nine collinear starts. The list's distances and energies, per Ni, are from rougher runs with fewer k-points, on the structure relaxed from parallel spins. With the full k-points, and relaxed only where that promised a gain, this state lies 3.0 meV per Ni below parallel spins. Relaxing this order promised next to no gain, so its structure is the one to which the parallel start relaxed. The list leaves out further states, from −0.5 up.", "The electrons with a U may settle in several states, and this is the lowest that a search found in this cell."]}}